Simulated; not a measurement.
{"series": "AlN with n Ga on cation sites and n Lu on cation sites, in a cell of 48 formula units, stress-free", "what_changes": "the number n", "about": "These values are gathered from the members' own records, and the series may have further members that aren't given here. A pair of members is compared in the methods that have both. The methods disagree on it if two put it in opposite orders, each by more than any stated margin, and it's otherwise too close to tell if one is within that margin. Signs are counted likewise. A percentage is null where the mean size is within the margin. Agreement between methods doesn't show that they're right.", "quantities": [{"quantity": "the rock salt phase's energy over the wurtzite phase's, in meV per formula unit", "methods_and_checks": ["DFT, from structures that the learned potential PET-MAD proposed. Each semilocal functional has its own relaxations, and any other method is a single point on those of r²SCAN+rVV10. Rock salt's cations are always quasi-random. The nearest checks against measurements follow, for r²SCAN+rVV10. The dopant's share past which rock salt is lower than wurtzite, against where it first appears in films: 33% off on 4 values (mark 25%). This missed our marks. It's 49% against 35 to 40% in AlScN, 37% against 58% in ZnMgO, and 19% against 30% in AlCrN."], "members": [{"member": "n = 0 (Al48N48)", "r²SCAN+rVV10": 300.9, "r²SCAN": 342.2, "PBEsol": 208.7, "LDA": 194.0, "HSE06": 290.4, "RPA@r²SCAN": 313.4}, {"member": "n = 2 (Al44Ga2Lu2N48)", "r²SCAN+rVV10": 338.9, "r²SCAN": 381.8, "PBEsol": 246.9, "LDA": 235.0, "HSE06": 335.2}, {"member": "n = 4 (Al40Ga4Lu4N48)", "r²SCAN+rVV10": 355.9, "r²SCAN": 400.1, "PBEsol": 266.8, "LDA": 257.0, "HSE06": 358.5}, {"member": "n = 6 (Al36Ga6Lu6N48)", "r²SCAN+rVV10": 363.1, "r²SCAN": 408.6, "PBEsol": 278.1, "LDA": 269.6, "HSE06": 372.1}, {"member": "n = 8 (Al32Ga8Lu8N48)", "r²SCAN+rVV10": 362.3, "r²SCAN": 409.1, "PBEsol": 282.3, "LDA": 274.6, "HSE06": 378.3}], "agreement": {"margin": 2.0, "all methods": {"on_each_member's_sign": {"agree": 5, "disagree": 0}, "on_each_pair's_order": {"agree": 9, "disagree": 0, "too_close_to_tell": 1}}, "r²SCAN against r²SCAN+rVV10": {"on_each_member's_sign": {"agree": 5, "disagree": 0}, "on_each_pair's_order": {"agree": 9, "disagree": 0, "too_close_to_tell": 1}, "mean_difference": 44.1, "mean_absolute_difference_as_percent_of_the_mean_size": 12.8, "mean_absolute_difference_in_changes_between_members_as_percent_of_their_mean_size": 9.2}, "PBEsol against r²SCAN+rVV10": {"on_each_member's_sign": {"agree": 5, "disagree": 0}, "on_each_pair's_order": {"agree": 9, "disagree": 0, "too_close_to_tell": 1}, "mean_difference": -87.7, "mean_absolute_difference_as_percent_of_the_mean_size": 25.5, "mean_absolute_difference_in_changes_between_members_as_percent_of_their_mean_size": 21.2}, "LDA against r²SCAN+rVV10": {"on_each_member's_sign": {"agree": 5, "disagree": 0}, "on_each_pair's_order": {"agree": 9, "disagree": 0, "too_close_to_tell": 1}, "mean_difference": -98.2, "mean_absolute_difference_as_percent_of_the_mean_size": 28.5, "mean_absolute_difference_in_changes_between_members_as_percent_of_their_mean_size": 33.0}, "HSE06 against r²SCAN+rVV10": {"on_each_member's_sign": {"agree": 5, "disagree": 0}, "on_each_pair's_order": {"agree": 9, "disagree": 0, "too_close_to_tell": 1}, "mean_difference": 2.68, "mean_absolute_difference_as_percent_of_the_mean_size": 2.4, "mean_absolute_difference_in_changes_between_members_as_percent_of_their_mean_size": 44.5}}}, {"quantity": "the wurtzite phase's gap, in eV", "methods_and_checks": ["DFT, from structures that the learned potential PET-MAD proposed. Each semilocal functional has its own relaxations, and any other method is a single point on those of r²SCAN+rVV10. The gap counts a defect's level. The nearest checks against measurements follow. The HSE06 gap, against AlScN, AlBN, AlYN and ZnMgO films: 12% off on 13 values (mark 10%); the changes are 39% off; 7 of 8 go the right way. This missed our marks."], "members": [{"member": "n = 0 (Al48N48)", "r²SCAN+rVV10": 4.89, "r²SCAN": 4.9, "PBEsol": 4.11, "LDA": 4.42, "HSE06": 5.63, "G₀W₀@r²SCAN": 6.42}, {"member": "n = 2 (Al44Ga2Lu2N48)", "r²SCAN+rVV10": 4.57, "r²SCAN": 4.57, "PBEsol": 3.84, "LDA": 4.13, "HSE06": 5.32}, {"member": "n = 4 (Al40Ga4Lu4N48)", "r²SCAN+rVV10": 4.17, "r²SCAN": 4.18, "PBEsol": 3.51, "LDA": 3.77, "HSE06": 4.98}, {"member": "n = 6 (Al36Ga6Lu6N48)", "r²SCAN+rVV10": 3.89, "r²SCAN": 3.9, "PBEsol": 3.27, "LDA": 3.51, "HSE06": 4.69}, {"member": "n = 8 (Al32Ga8Lu8N48)", "r²SCAN+rVV10": 3.61, "r²SCAN": 3.62, "PBEsol": 3.02, "LDA": 3.25, "HSE06": 4.41}], "agreement": {"margin": 0.03, "all methods": {"on_each_member's_sign": {"agree": 5, "disagree": 0}, "on_each_pair's_order": {"agree": 10, "disagree": 0}}, "r²SCAN against r²SCAN+rVV10": {"on_each_member's_sign": {"agree": 5, "disagree": 0}, "on_each_pair's_order": {"agree": 10, "disagree": 0}, "mean_difference": 0.008, "mean_absolute_difference_as_percent_of_the_mean_size": 0.2, "mean_absolute_difference_in_changes_between_members_as_percent_of_their_mean_size": 0.6}, "PBEsol against r²SCAN+rVV10": {"on_each_member's_sign": {"agree": 5, "disagree": 0}, "on_each_pair's_order": {"agree": 10, "disagree": 0}, "mean_difference": -0.676, "mean_absolute_difference_as_percent_of_the_mean_size": 16.0, "mean_absolute_difference_in_changes_between_members_as_percent_of_their_mean_size": 15.1}, "LDA against r²SCAN+rVV10": {"on_each_member's_sign": {"agree": 5, "disagree": 0}, "on_each_pair's_order": {"agree": 10, "disagree": 0}, "mean_difference": -0.41, "mean_absolute_difference_as_percent_of_the_mean_size": 9.7, "mean_absolute_difference_in_changes_between_members_as_percent_of_their_mean_size": 8.6}, "HSE06 against r²SCAN+rVV10": {"on_each_member's_sign": {"agree": 5, "disagree": 0}, "on_each_pair's_order": {"agree": 10, "disagree": 0}, "mean_difference": 0.78, "mean_absolute_difference_as_percent_of_the_mean_size": 18.5, "mean_absolute_difference_in_changes_between_members_as_percent_of_their_mean_size": 5.9}}}, {"quantity": "the barrier to uniform reversal by the layered hexagonal structure, in meV per formula unit", "methods_and_checks": ["DFT, from structures that the learned potential PET-MAD proposed. Each semilocal functional has its own relaxations, and any other method is a single point on those of r²SCAN+rVV10. A barrier is its top over the starting state, so it leaves out the larger climb from any lower structure on the way. Barriers have no measured values. The nearest checks against measurements follow, for r²SCAN+rVV10. The steepest slope of a uniform reversal's energy against its polarisation, in stress-free cells, against alloy films' coercive fields: 4.0 times as large on 9 values (mark 50%). This missed our marks. In clamped AlScN it's 6 times. Films switch by nuclei and moving walls. That slope's relative changes, against those of coercive fields: the changes are 39% off; 12 of 14 go the right way. This met our marks."], "members": [{"member": "n = 0 (Al48N48)", "r²SCAN+rVV10": 226.2, "r²SCAN": 234.8, "PBEsol": 194.5, "LDA": 194.1, "HSE06": 223.6, "RPA@r²SCAN": 243.0}, {"member": "n = 2 (Al44Ga2Lu2N48)", "r²SCAN+rVV10": 230.3, "r²SCAN": 239.6, "PBEsol": 196.5, "LDA": 196.0, "HSE06": 228.9}, {"member": "n = 4 (Al40Ga4Lu4N48)", "r²SCAN+rVV10": 235.4, "r²SCAN": 245.2, "PBEsol": 200.4, "LDA": 200.2, "HSE06": 234.8}, {"member": "n = 6 (Al36Ga6Lu6N48)", "r²SCAN+rVV10": 229.4, "r²SCAN": 239.9, "PBEsol": 193.3, "LDA": 193.1, "HSE06": 230.2}, {"member": "n = 8 (Al32Ga8Lu8N48)", "r²SCAN+rVV10": 237.1, "r²SCAN": 247.3, "PBEsol": 200.7, "LDA": 200.7, "HSE06": 239.3}], "agreement": {"margin": 2.0, "all methods": {"on_each_member's_sign": {"agree": 5, "disagree": 0}, "on_each_pair's_order": {"agree": 6, "disagree": 0, "too_close_to_tell": 4}}, "r²SCAN against r²SCAN+rVV10": {"on_each_member's_sign": {"agree": 5, "disagree": 0}, "on_each_pair's_order": {"agree": 8, "disagree": 0, "too_close_to_tell": 2}, "mean_difference": 9.68, "mean_absolute_difference_as_percent_of_the_mean_size": 4.2, "mean_absolute_difference_in_changes_between_members_as_percent_of_their_mean_size": 16.9}, "PBEsol against r²SCAN+rVV10": {"on_each_member's_sign": {"agree": 5, "disagree": 0}, "on_each_pair's_order": {"agree": 6, "disagree": 0, "too_close_to_tell": 4}, "mean_difference": -34.6, "mean_absolute_difference_as_percent_of_the_mean_size": 14.9, "mean_absolute_difference_in_changes_between_members_as_percent_of_their_mean_size": 42.1}, "LDA against r²SCAN+rVV10": {"on_each_member's_sign": {"agree": 5, "disagree": 0}, "on_each_pair's_order": {"agree": 6, "disagree": 0, "too_close_to_tell": 4}, "mean_difference": -34.9, "mean_absolute_difference_as_percent_of_the_mean_size": 15.0, "mean_absolute_difference_in_changes_between_members_as_percent_of_their_mean_size": 38.1}, "HSE06 against r²SCAN+rVV10": {"on_each_member's_sign": {"agree": 5, "disagree": 0}, "on_each_pair's_order": {"agree": 8, "disagree": 0, "too_close_to_tell": 2}, "mean_difference": -0.32, "mean_absolute_difference_as_percent_of_the_mean_size": 0.7, "mean_absolute_difference_in_changes_between_members_as_percent_of_their_mean_size": 42.4}}}, {"quantity": "the barrier on the lowest free path found, in meV per formula unit", "methods_and_checks": ["DFT, from structures that the learned potential PET-MAD proposed. Each semilocal functional has its own relaxations, and any other method is a single point on those of r²SCAN+rVV10. A barrier is its top over the starting state, so it leaves out the larger climb from any lower structure on the way. On a free path the rows of atoms needn't reverse in step, so its barrier depends on the cell's size. The main method is r²SCAN+rVV10. The other methods have only the saddle that is highest in the main one. Barriers have no measured values. The nearest checks against measurements follow, for r²SCAN+rVV10. The steepest slope of a uniform reversal's energy against its polarisation, in stress-free cells, against alloy films' coercive fields: 4.0 times as large on 9 values (mark 50%). This missed our marks. In clamped AlScN it's 6 times. Films switch by nuclei and moving walls. That slope's relative changes, against those of coercive fields: the changes are 39% off; 12 of 14 go the right way. This met our marks."], "members": [{"member": "n = 0 (Al48N48)", "r²SCAN+rVV10": 95.0, "r²SCAN": 91.4, "PBEsol": 92.5, "LDA": 96.0, "HSE06": 92.0}, {"member": "n = 2 (Al44Ga2Lu2N48)", "r²SCAN+rVV10": 88.4, "r²SCAN": 84.6, "PBEsol": 86.1, "LDA": 89.7, "HSE06": 84.4}, {"member": "n = 4 (Al40Ga4Lu4N48)", "r²SCAN+rVV10": 86.6, "r²SCAN": 82.6, "PBEsol": 84.6, "LDA": 88.6, "HSE06": 80.7}, {"member": "n = 6 (Al36Ga6Lu6N48)", "r²SCAN+rVV10": 79.9, "r²SCAN": 75.4, "PBEsol": 78.0, "LDA": 82.3, "HSE06": 73.6}, {"member": "n = 8 (Al32Ga8Lu8N48)", "r²SCAN+rVV10": 74.8, "r²SCAN": 69.8, "PBEsol": 72.9, "LDA": 77.7, "HSE06": 67.5}], "agreement": {"margin": 2.0, "all methods": {"on_each_member's_sign": {"agree": 5, "disagree": 0}, "on_each_pair's_order": {"agree": 9, "disagree": 0, "too_close_to_tell": 1}}, "r²SCAN against r²SCAN+rVV10": {"on_each_member's_sign": {"agree": 5, "disagree": 0}, "on_each_pair's_order": {"agree": 9, "disagree": 0, "too_close_to_tell": 1}, "mean_difference": -4.18, "mean_absolute_difference_as_percent_of_the_mean_size": 4.9, "mean_absolute_difference_in_changes_between_members_as_percent_of_their_mean_size": 7.2}, "PBEsol against r²SCAN+rVV10": {"on_each_member's_sign": {"agree": 5, "disagree": 0}, "on_each_pair's_order": {"agree": 9, "disagree": 0, "too_close_to_tell": 1}, "mean_difference": -2.12, "mean_absolute_difference_as_percent_of_the_mean_size": 2.5, "mean_absolute_difference_in_changes_between_members_as_percent_of_their_mean_size": 3.3}, "LDA against r²SCAN+rVV10": {"on_each_member's_sign": {"agree": 5, "disagree": 0}, "on_each_pair's_order": {"agree": 9, "disagree": 0, "too_close_to_tell": 1}, "mean_difference": 1.92, "mean_absolute_difference_as_percent_of_the_mean_size": 2.3, "mean_absolute_difference_in_changes_between_members_as_percent_of_their_mean_size": 10.0}, "HSE06 against r²SCAN+rVV10": {"on_each_member's_sign": {"agree": 5, "disagree": 0}, "on_each_pair's_order": {"agree": 9, "disagree": 0, "too_close_to_tell": 1}, "mean_difference": -5.3, "mean_absolute_difference_as_percent_of_the_mean_size": 6.2, "mean_absolute_difference_in_changes_between_members_as_percent_of_their_mean_size": 22.3}}}, {"quantity": "the polarisation that reverses by the layered hexagonal structure, in μC/cm²", "methods_and_checks": ["DFT, from structures that the learned potential PET-MAD proposed. Each semilocal functional has its own relaxations, and any other method is a single point on those of r²SCAN+rVV10. The nearest checks against measurements follow, for r²SCAN+rVV10. The polarisation, against the remanent one of AlScN, AlBN, AlYN, AlGdN, GaScN and ZnMgO films: 7% off on 15 values (mark 10%); the changes are 37% off; 6 of 6 go the right way. This met our marks."], "members": [{"member": "n = 0 (Al48N48)", "r²SCAN+rVV10": 135.0, "r²SCAN": 134.7, "PBEsol": 133.8, "LDA": 136.0}, {"member": "n = 2 (Al44Ga2Lu2N48)", "r²SCAN+rVV10": 132.0, "r²SCAN": 131.8, "PBEsol": 130.9, "LDA": 133.1}, {"member": "n = 4 (Al40Ga4Lu4N48)", "r²SCAN+rVV10": 129.3, "r²SCAN": 129.0, "PBEsol": 128.3, "LDA": 130.4}, {"member": "n = 6 (Al36Ga6Lu6N48)", "r²SCAN+rVV10": 126.5, "r²SCAN": 126.3, "PBEsol": 125.7, "LDA": 127.8}, {"member": "n = 8 (Al32Ga8Lu8N48)", "r²SCAN+rVV10": 122.8, "r²SCAN": 122.6, "PBEsol": 122.2, "LDA": 124.1}], "agreement": {"margin": 0.3, "all methods": {"on_each_member's_sign": {"agree": 5, "disagree": 0}, "on_each_pair's_order": {"agree": 10, "disagree": 0}}, "r²SCAN against r²SCAN+rVV10": {"on_each_member's_sign": {"agree": 5, "disagree": 0}, "on_each_pair's_order": {"agree": 10, "disagree": 0}, "mean_difference": -0.24, "mean_absolute_difference_as_percent_of_the_mean_size": 0.2, "mean_absolute_difference_in_changes_between_members_as_percent_of_their_mean_size": 1.0}, "PBEsol against r²SCAN+rVV10": {"on_each_member's_sign": {"agree": 5, "disagree": 0}, "on_each_pair's_order": {"agree": 10, "disagree": 0}, "mean_difference": -0.94, "mean_absolute_difference_as_percent_of_the_mean_size": 0.7, "mean_absolute_difference_in_changes_between_members_as_percent_of_their_mean_size": 5.0}, "LDA against r²SCAN+rVV10": {"on_each_member's_sign": {"agree": 5, "disagree": 0}, "on_each_pair's_order": {"agree": 10, "disagree": 0}, "mean_difference": 1.16, "mean_absolute_difference_as_percent_of_the_mean_size": 0.9, "mean_absolute_difference_in_changes_between_members_as_percent_of_their_mean_size": 2.7}}}]}